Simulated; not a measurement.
{"formula": "GeS2", "space_group": "I4_1/acd", "property": "surface energy and band edges", "of": {"face": "(0 0 1)", "terminations": ["2 Ge, with S at 0.89 Å beneath it as cut", "4 S, with 2 Ge at 1.21 Å beneath it as cut"]}, "method": {"name": "r²SCAN+rVV10 on a slab", "program": "dft"}, "notes": ["The cut breaks 6.6 Ge–S (2.22 to 2.23 Å) bonds per nm², for the two new faces together.", "The slab's two sides differ, so its energy and stress are their means, and any pair of numbers is in the order of the terminations.", "The slab is bare and stoichiometric. A learned potential (PET-OMat) chose its cut.", "The remaining notes are on the crystal's structure and ground state.", "The gap in r²SCAN+rVV10 is typically 20 to 30% too narrow, by our tests."], "caution": "Some of these results are doubtful; see the notes after them.", "values": {"mean_surface_energy_J_per_m2": null, "ionisation_energy_eV": null, "electron_affinity_eV": null}, "structure": {"origin_choice": 2, "cell": {"a": 11.046, "c": 18.837}, "sites": [["Ge", "32g", 0.0943, 0.1247, 0.3109], ["S", "16d", 0, 0.25, 0.0137], ["S", "16e", 0.2125, 0, 0.25], ["S", "32g", 0.0307, 0.0136, 0.8759]], "relaxed_in": "r²SCAN+rVV10", "starting_structure": "a calculated one from the Materials Project", "slab": {"atoms": 144, "thickness_A": 28.3, "surface_cell": {"a": 11.05, "b": 11.05, "gamma": 90.0}}}, "ground_state": {"method": "r²SCAN+rVV10", "program": "dft", "energy_above_hull_meV_per_atom": 0, "magnetic_order": "none"}, "notes_on_the_results": {"notes": ["As cut, the slab has an electric field inside, from a polar cut or from charge that passes between its sides, and it wasn't relaxed. Another termination of this face needn't have one. Such a field tilts a slab's levels, and makes its energy depend on its thickness. So its figures are unreliable, and none is given as a value."], "on_the_method": {"known_error": "None applies, since it gives no value."}}, "run_times": {"this_property": ["The learned potential PET-OMat, first guess at the structure, which DFT may not use (48 atoms): 14 s on 4 vCPUs (AMD EPYC).", "The learned potential PET-OMat, screening and relaxations of candidate slabs, 5 runs: from 96 s (at most 128 atoms, 1 face) to 14 min (at most 200 atoms, 7 faces) on 16 vCPUs (AMD EPYC), summing to 27 min.", "r²SCAN+rVV10 relaxation in a fixed cell, 12 runs (cell with vacuum): from 67 s (96 atoms, 4 k-points, 7 steps) to 5.9 min (144 atoms, 9 k-points, 7 steps) on 16 vCPUs (AMD EPYC), summing to 33 min.", "r²SCAN+rVV10 single point, 27 runs: from 9 s (48 atoms, 16 k-points) to 5.9 min (144 atoms, 20 k-points, cell with vacuum) on 16 vCPUs, summing to 46 min.", "r²SCAN+rVV10 single point with band energies, 6 runs: from 9 s (48 atoms, 2×2×2 k-mesh, bands at 1 k-point) to 7.8 min (144 atoms, 20 k-points, bands at 14 k-points, cell with vacuum) on 16 vCPUs (AMD EPYC), summing to 26 min.", "HSE06 single point with band energies (48 atoms, 9 k-points, bands at 2 k-points): 38 s on 32 vCPUs (AMD EPYC).", "HSE06 single point, 5 runs (96 atoms, cell with vacuum): from 95 s (1 k-point) to 16 min (4 k-points) on 16 vCPUs (AMD EPYC), summing to 40 min.", "Together these used 46 vCPU-hours.", "These runs were for 7 cuts of its faces together."]}}